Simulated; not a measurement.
{"formula": "BaWO4", "space_group": "I4_1/a", "property": "how the gap and the moments change with volume and pressure", "method": {"name": "a calculation under pressure, starting from the crystal as relaxed in PBE+U (U = 6.2 eV on W)", "program": "our DFT code", "run_in": "PBE+U", "as_run": ["Our DFT code calculated the response to pressure, in PBE+U."], "in_general": "The crystal is held at 2% less and more volume, or 1% if its gap is narrow, with its shape and atoms relaxed, in the ground state's own method and magnetic order. The gap is that method's own, and not a hybrid's. No slope counts where the two sides differ widely, as when another band edge or spin state takes over. Our DFT code or VASP gives each cell's forces, stress, moments and levels. Our DFT code relaxes the atoms, and our own scripts do so for VASP, whose stress they correct for its cutoff. They also choose the cells and take differences."}, "values": {"gap's_slope_with_the_logarithm_of_the_volume_in_eV": 0.04, "gap's_slope_with_pressure_in_meV_per_GPa": -0.7, "least_direct_gap's_slope_with_the_logarithm_of_the_volume_in_eV": -0.39, "growth_of_the_moments_for_1%_more_volume_in_%": null, "bulk_modulus_under_hydrostatic_pressure_in_GPa": 55}, "structure": {"origin_choice": 2, "cell": {"a": 5.703, "c": 12.81}, "sites": [["Ba", "4a", 0, 0.25, 0.125], ["W", "4b", 0, 0.25, 0.625], ["O", "16f", 0.1245, 0.0192, 0.7031]], "relaxed_in": "PBE+U (U = 6.2 eV on W)", "starting_structure": "a calculated one from the Materials Project"}, "notes_on_the_results": {"notes": ["Our DFT code calculated the response to pressure, in PBE+U.", "Under pressure: with 2% less and more volume (steps of 0.02 in ln V), and the shape and atoms relaxed, the pressure changes by +1.16 and −1.04 GPa, which is a bulk modulus of 54.9 GPa. Each 1% of volume changes a by 0.28% and c by 0.43%.", "The PBE+U gap changes by +1 meV when squeezed and by +2 meV when stretched, so dE/d ln V is 0.04 eV and dE/dP is −0.7 meV per GPa.", "The least direct gap changes by +10 meV when squeezed and by −6 meV when stretched, so its dE/d ln V is −0.39 eV and its dE/dP is 7.1 meV per GPa."]}, "run_times": {"this_calculation": ["Our DFT code, PBE+U relaxation in a fixed cell, 7 runs (12 atoms, 200 k-points): from 4 s (1 step) to 12 s (5 steps) on 16 vCPUs (Intel Xeon), summing to 64 s.", "Our DFT code, PBE+U single point with band energies, 3 runs (12 atoms, 200 k-points): from 19 s to 29 s (both of those: bands at 44 k-points) on 4 vCPUs (Intel Xeon), summing to 76 s.", "Together these used 22 vCPU-minutes."]}}